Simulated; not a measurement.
{"formula": "Sr2PtRhO6", "space_group": "C2/m", "property": "orbital make-up of the electronic states", "method": {"name": "r²SCAN, with Löwdin's projections of the states", "program": "our DFT code", "known_error": "In our tests on 61 crystals, our DFT code and VASP agreed within 0.05 eV on a centre and 1 point on a share nine times in ten, but another choice of orbitals often changes a share by 10 to 60% of itself, and typically moves a centre by 0.1 eV, or by 0.3 for an early metal's d and 0.7 for a metal's p."}, "notes": ["Our DFT code projects the states on free atoms' orbitals, made orthogonal by Löwdin's method, and our own script averages over energy, so counts and shares are approximate.", "A shell's centre is the mean energy of the middle 80% of its filled states, over all its element's atoms, and its marks are the means around their 10% and 90% points. Its count includes its share of the bonds, so a formally empty shell has one too.", "What a shell has below the lowest energy that is counted, as in the 2s bands of N, O and F, is left out, so its count can be short.", "Energies are from the valence-band top, and states are counted down to −12 eV. A shell may have gaps between its marks, so its centre is a mean and needn't be a level. Weight in a distant band can pull a mark far out, and the centre too.", "The shares of the highest filled and the lowest empty state are means over any states that are degenerate with them. Those within 0.3 eV can differ, since a flatter band nearby can outweigh that state.", "The rest of the states lies in shells that aren't named, such as most elements' outer s, or in no orbital, as between the atoms. Most metals' empty p shells aren't projected on, so their neighbours' counts and shares take in part of that weight.", "The empty d shell of Sr is projected on for the shares, and not for the counts.", "The d shell of Sr is wide enough to take in part of the neighbours' states, so its weight in the filled states can be too high.", "These states are calculated without spin–orbit coupling, which would split Pt 5d.", "The remaining notes are on the crystal's structure and ground state.", "The magnetic orders were compared without spin–orbit coupling, which is strong on Rh, and can change which is lowest.", "r²SCAN can choose the wrong magnetic order, or give one to a crystal that really has none."], "caution": "The crystal's structure or ground state is in some doubt; see the notes after the results.", "values": {"filled_shells": {"Pt 5d": {"electrons_per_atom": 7.6, "centre_eV": -4.19, "lower_mark_eV": -6.9, "upper_mark_eV": -0.6}, "Rh 4d": {"electrons_per_atom": 7.0, "centre_eV": -3.45, "lower_mark_eV": -6.6, "upper_mark_eV": -0.4}, "O 2p": {"electrons_per_atom": 5.0, "centre_eV": -3.34, "lower_mark_eV": -6.4, "upper_mark_eV": -0.9}}, "shares_within_0.3_eV_of_the_valence_band_top_percent": {"O 2p": 48, "Rh 4d": 32, "Pt 5d": 15, "Sr 4d": 2, "the rest": 3}, "shares_within_0.3_eV_of_the_conduction_band_bottom_percent": {"Rh 4d": 49, "O 2p": 39, "Pt 5d": 7, "Sr 4d": 3, "the rest": 2}, "shares_of_the_highest_filled_state_percent": {"O 2p": 63, "Pt 5d": 18, "Rh 4d": 17, "the rest": 1}, "shares_of_the_lowest_empty_state_percent": {"Rh 4d": 48, "O 2p": 32, "Pt 5d": 12, "Sr 4d": 5, "the rest": 3}}, "structure": {"cell": {"a": 9.729, "b": 5.459, "c": 5.666, "beta": 124.87}, "sites": [["Sr", "4i", 0.2501, 0, 0.745], ["Pt", "2a", 0, 0, 0], ["Rh", "2d", 0, 0.5, 0.5], ["O", "4i", 0.2494, 0, 0.1657], ["O", "8j", 0.0504, 0.2482, 0.3058]], "relaxed_in": "r²SCAN", "starting_structure": "a calculated one from the Alexandria database"}, "ground_state": {"method": "r²SCAN", "program": "our DFT code", "energy_above_hull_meV_per_atom": 51, "magnetic_order": "antiferromagnetic"}, "repeats": [{"of": "the analysis of the shells", "report": ["Our own script projected VASP's r²SCAN states of our DFT code's structure on free atoms' orbitals, made orthogonal by Löwdin's method, so counts and shares are approximate.", "Filled states per atom, of the shells that this analysis covers, with their centre, and in brackets their mean energies around the 10% and the 90% mark: Pt 5d, 7.6 electrons at −4.20 eV (−6.89 to −0.66); Rh 4d, 7.0 electrons at −3.44 eV (−6.60 to −0.44); O 2p, 5.0 electrons at −3.35 eV (−6.42 to −0.86).", "Energies are from the valence-band top, and states are counted down to −12 eV. A shell may have gaps between its marks, and a little weight in a distant band can pull either one far out."]}, {"of": "the analysis of the band edges", "report": ["Our own script projected VASP's r²SCAN states of our DFT code's structure on free atoms' orbitals, made orthogonal by Löwdin's method, so counts and shares are approximate.", "States within 0.3 eV of the valence-band top: 48% O 2p, 32% Rh 4d, 15% Pt 5d, 2% Sr 4d and 3% in other orbitals. The highest filled state itself is 63% O 2p, 19% Pt 5d and 17% Rh 4d.", "States within 0.3 eV of the conduction-band bottom: 49% Rh 4d, 38% O 2p, 7% Pt 5d and 3% Sr 4d. The lowest empty state itself is 48% Rh 4d, 32% O 2p, 12% Pt 5d, 5% Sr 4d and 3% in other orbitals.", "The analysis covers only Sr 4d, Pt 5d, Rh 4d and O 2p, so any other shell, such as the s of Sr, Pt and Rh, counts among the other orbitals, however large its part."]}], "notes_on_the_results": {"notes": ["The remaining notes are on the crystal's structure and ground state.", "Without a U, the gap in r²SCAN of a compound with moments on an open d shell can be several times too narrow."]}, "run_times": {"this_property": ["Our DFT code, r²SCAN single point with density of states, 2 runs (20 atoms, 196 k-points, 864-point k-mesh for the density of states, spin-polarised): 50 to 61 s each on 16 vCPUs (AMD EPYC).", "Of these, the runs added for the analysis of the shells (methods run: r²SCAN) used 13 vCPU-minutes.", "Of these, the runs added for the analysis of the band edges (methods run: r²SCAN) used 16 vCPU-minutes.", "A calculation may also rest on runs that weren't added for it."]}}